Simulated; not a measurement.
{"formula": "Fe3PtN", "space_group": "Pm-3m", "property": "magnetic moments under pressure", "method": {"name": "r²SCAN, from cells of slightly less and more volume with the shape and atoms relaxed, at 0 K", "program": "dft", "known_error": "In our tests of r²SCAN on three strongly magnetic metals, the net moment's fall with pressure was within 12% of the measured one in two of them, but three times too small in YFe₂, and in 29 crystals whose d ln m/d ln V was 1 or more, another meta-GGA found no magnetic order in half, and typically differed by a factor of two in the rest."}, "notes": ["The values leave out spin–orbit coupling.", "The remaining notes are on the crystal's structure and ground state.", "r²SCAN can give a metal moments that are too large, or that the real one lacks, and can choose the wrong order."], "caution": "Some of these results are doubtful; see the notes after them.", "structure": {"cell": {"a": 3.846}, "sites": [["Fe", "3c", 0, 0.5, 0.5], ["Pt", "1a", 0, 0, 0], ["N", "1b", 0.5, 0.5, 0.5]], "relaxed_in": "r²SCAN", "starting_structure": "a calculated one from the Materials Project"}, "values": {"log_moment_slope_with_log_volume": null, "hydrostatic_bulk_modulus_GPa": 219}, "ground_state": {"method": "r²SCAN", "program": "dft", "energy_above_hull_meV_per_atom": 0, "magnetic_order": "ferromagnetic"}, "notes_on_the_results": {"notes": ["With 2% less and more volume (steps of 0.02 in ln V), and the shape and atoms relaxed, in the same magnetic order, the pressure changes by +4.90 and −3.85 GPa, which is a bulk modulus of 219 GPa.", "The integral of the spin density's size, which is 1.90 μB per atom, changes by −0.61% when squeezed and by +1.59% when stretched. Those make no single slope, as where the spin state changes. The squeezed side alone gives a d ln m/d ln V of 0.31 and the stretched side 0.79, and neither counts as a result."]}, "run_times": {"this_property": ["r²SCAN relaxation in a fixed cell, 3 runs (5 atoms, 1,458 k-points, spin-polarised, 1 step): 28 to 44 s each on 4 vCPUs (Intel Xeon), summing to 1.9 min."]}}